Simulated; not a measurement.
{"material": "amorphous Ba₀.₉Al₀.₁O₁.₀₅ on 4H-SiC", "family": "amorphous insulators on GaN and silicon carbide", "design": {"channel": "4H-SiC", "host": "Ba", "guest": "Al", "share": 0.1, "nitrogen": 0}, "what": "one cell of amorphous Ba₀.₉Al₀.₁O₁.₀₅", "formula": "Al4Ba40O46", "method": "Quenched from the melt with the learned potential PET-MAD, which also gave the vibrations, and relaxed with its cell in r²SCAN (our DFT code). The gap with vibrations is from one snapshot, so its difference from the gap at rest is noisy. A gap is at Γ. It passes over one filled level for every 20 anions, and up to as many empty ones that are spread over fewer than ten atoms. Our DFT code is version 0.2.0, and VASP is version 6.6.1, in our patched build r10. PET-MAD gives forces in two ways, as the gradient of its energy and by a quicker direct prediction, which needn't agree with it. This cell was quenched with the gradient, and the glasses in the method's own check against measurements with the direct forces. The optical permittivity is from r²SCAN in VASP.", "check_against_measurements": {"summary": "Barriers for holes were compared with 18 photoemission values from three groups, mostly of simple oxides on GaN. A change of insulator within one group's values was 0.63 eV off, against 1.03 eV for predicting no change, but among the metal oxides alone it was hardly better than predicting no change. Barriers for electrons failed the same check (1.6 eV off, no better than no change), and oxynitrides, the interface's own dipole and the other properties are unchecked.", "properties": {"barrier for holes": {"bar": "missed, with an error in a change of 0.63 eV, where 0.5 was allowed and predicting no change gives 1.03", "least_change_taken_as_resolved": "0.65 eV"}}, "failed": {"barrier for electrons": "an error in a change of 1.63 eV, against a bar of 0.50 and 1.60 for predicting no change"}}, "known_limit": "Against 12 measured cases on GaN and SiC, ten of this method's conduction edges were within about 0.8 eV, as often high as low. MgO's was about 3 eV too low, and that of an oxide of Al and Ti 1.5 eV too high. So a change in the barrier for electrons between insulators was no better than predicting none.", "caveats": ["By our own rule, a cell is partly crystallised if its cations' strongest Bragg peak is over half a perfect crystal's. Glassy ones have 0.15 to 0.4 of it, and some lie between.", "The hybrid's gaps of these glasses can miss those of real films by about 2 eV either way. Silica's is 9.9 eV against a measured 8.9 (Afanas'ev and Stesmans, 2000), and MgO's barriers on GaN are 2.3 eV for holes and 0.1 for electrons, against a measured 1.2 and 2.8 (Supardan and colleagues, 2019)."], "quench_ps": 14.1, "partly_crystallised": false, "density_g_cm3": 5.042, "optical_permittivity_zz": 3.546, "gap_ev": {"r2scan": 2.343, "hse06": 3.22, "dielectric_dependent_pbe0": 4.193, "dielectric_dependent_pbe0_with_vibrations": 3.921}, "cations": {"Al": {"anions_around": 4.0, "median_bond_angstrom": 1.774}, "Ba": {"anions_around": 4.925, "median_bond_angstrom": 2.66}}, "largest_force_left_ev_angstrom": 0.044, "structure_from_learned_potential": {"lattice_angstrom": [[12.722, 0.0, 0.0], [0.0, 12.722, 0.0], [0.0, 0.0, 12.722]], "sites_fractional": [["Ba", 0.0007, 0.0545, 0.0559], ["Ba", 0.8663, 0.8961, 0.843], ["Ba", 0.77, 0.3974, 0.5714], ["Ba", 0.668, 0.9139, 0.5629], ["Ba", 0.068, 0.3497, 0.5644], ["Ba", 0.3958, 0.3681, 0.4878], ["Ba", 0.3485, 0.127, 0.7353], ["Ba", 0.3681, 0.6636, 0.2938], ["O", 0.7763, 0.7717, 0.4737], ["Al", 0.2514, 0.3742, 0.766], ["O", 0.5754, 0.6593, 0.3236], ["O", 0.3045, 0.9488, 0.7974], ["Ba", 0.1452, 0.8593, 0.4533], ["Ba", 0.3335, 0.0066, 0.2496], ["O", 0.5145, 0.0743, 0.6485], ["O", 0.013, 0.7469, 0.3574], ["O", 0.4467, 0.5322, 0.1548], ["Ba", 0.0862, 0.159, 0.3154], ["O", 0.8681, 0.6757, 0.8307], ["Ba", 0.6201, 0.6274, 0.5204], ["Ba", 0.1033, 0.7735, 0.1676], ["O", 0.265, 0.3392, 0.6329], ["Al", 0.7876, 0.5637, 0.8066], ["O", 0.1224, 0.4023, 0.0832], ["O", 0.9529, 0.8699, 0.0518], ["Ba", 0.8753, 0.6789, 0.0384], ["Ba", 0.5292, 0.1874, 0.1537], ["O", 0.1036, 0.6215, 0.9915], ["Ba", 0.9311, 0.2623, 0.8259], ["Ba", 0.5323, 0.1251, 0.4583], ["O", 0.7388, 0.5326, 0.1389], ["Al", 0.4501, 0.2668, 0.926], ["O", 0.9155, 0.1012, 0.2252], ["Ba", 0.6071, 0.4468, 0.2777], ["O", 0.8578, 0.0978, 0.9173], ["O", 0.4546, 0.1299, 0.9118], ["Ba", 0.2573, 0.587, 0.6039], ["Ba", 0.0495, 0.5295, 0.8238], ["O", 0.019, 0.0148, 0.4385], ["Ba", 0.9189, 0.7068, 0.6086], ["O", 0.4481, 0.7215, 0.948], ["O", 0.7783, 0.9886, 0.6906], ["O", 0.2338, 0.7756, 0.6119], ["O", 0.1825, 0.1138, 0.1455], ["O", 0.3956, 0.3007, 0.049], ["O", 0.7004, 0.0242, 0.3847], ["O", 0.9873, 0.5688, 0.1756], ["O", 0.7832, 0.4566, 0.3833], ["O", 0.0063, 0.8752, 0.7026], ["O", 0.857, 0.4483, 0.8483], ["Ba", 0.793, 0.1893, 0.3399], ["Ba", 0.6496, 0.0999, 0.8063], ["O", 0.1268, 0.3287, 0.8106], ["Ba", 0.95, 0.0501, 0.6188], ["O", 0.5371, 0.7578, 0.636], ["O", 0.0341, 0.3473, 0.3631], ["Ba", 0.8815, 0.9126, 0.3312], ["Ba", 0.5863, 0.8668, 0.3059], ["Ba", 0.2067, 0.2479, 0.9979], ["O", 0.5138, 0.9815, 0.1533], ["O", 0.6382, 0.9238, 0.9128], ["Ba", 0.1684, 0.8182, 0.7908], ["Ba", 0.5913, 0.6622, 0.0964], ["Ba", 0.5997, 0.7495, 0.8208], ["O", 0.2504, 0.8377, 0.2761], ["O", 0.2674, 0.5103, 0.7908], ["O", 0.6699, 0.5657, 0.8837], ["O", 0.7392, 0.8019, 0.1725], ["O", 0.7017, 0.2794, 0.1904], ["O", 0.4427, 0.2601, 0.3201], ["Ba", 0.719, 0.3943, 0.9984], ["Ba", 0.7267, 0.9737, 0.0789], ["O", 0.9071, 0.2558, 0.6361], ["Ba", 0.3282, 0.5759, 0.9854], ["O", 0.5601, 0.4277, 0.5776], ["Ba", 0.9009, 0.3947, 0.2173], ["Ba", 0.0921, 0.5515, 0.3666], ["Ba", 0.3979, 0.8874, 0.6099], ["Ba", 0.8093, 0.6511, 0.3099], ["Al", 0.1031, 0.5371, 0.103], ["O", 0.3563, 0.3135, 0.8343], ["O", 0.2077, 0.5849, 0.1826], ["O", 0.4389, 0.9665, 0.4231], ["O", 0.5729, 0.3178, 0.8903], ["Ba", 0.5231, 0.4623, 0.7659], ["O", 0.0593, 0.5484, 0.5973], ["O", 0.2945, 0.5193, 0.4112], ["Ba", 0.3111, 0.3969, 0.2112], ["Ba", 0.4337, 0.9329, 0.9641], ["O", 0.758, 0.5681, 0.6712]]}, "structure_after_r2scan": {"lattice_angstrom": [[12.627, 0.28, -0.018], [0.28, 12.884, 0.252], [-0.018, 0.252, 12.838]], "sites_fractional": [["Ba", 0.9893, 0.057, 0.0585], ["Ba", 0.8675, 0.8903, 0.845], ["Ba", 0.7712, 0.3942, 0.5657], ["Ba", 0.6744, 0.9246, 0.5708], ["Ba", 0.0744, 0.3522, 0.566], ["Ba", 0.4033, 0.3735, 0.4898], ["Ba", 0.3519, 0.1332, 0.7363], ["Ba", 0.3637, 0.6584, 0.2895], ["O", 0.7711, 0.778, 0.4683], ["Al", 0.2515, 0.3747, 0.7711], ["O", 0.5711, 0.662, 0.3249], ["O", 0.3028, 0.9542, 0.7917], ["Ba", 0.1512, 0.8495, 0.4458], ["Ba", 0.3283, 0.9974, 0.2355], ["O", 0.5163, 0.0759, 0.6443], ["O", 0.0119, 0.7467, 0.3537], ["O", 0.4485, 0.5309, 0.1526], ["Ba", 0.0847, 0.1529, 0.318], ["O", 0.8382, 0.6775, 0.831], ["Ba", 0.6236, 0.6349, 0.5254], ["Ba", 0.0936, 0.7728, 0.164], ["O", 0.2739, 0.3437, 0.6401], ["Al", 0.7829, 0.558, 0.7961], ["O", 0.1253, 0.4098, 0.077], ["O", 0.9393, 0.8742, 0.0518], ["Ba", 0.8693, 0.6768, 0.036], ["Ba", 0.541, 0.1837, 0.1641], ["O", 0.0939, 0.6277, 0.9913], ["Ba", 0.9283, 0.2633, 0.8223], ["Ba", 0.5184, 0.1242, 0.4526], ["O", 0.7374, 0.5436, 0.1307], ["Al", 0.452, 0.2564, 0.9317], ["O", 0.9139, 0.1001, 0.2322], ["Ba", 0.6076, 0.4484, 0.278], ["O", 0.8524, 0.1026, 0.9148], ["O", 0.4605, 0.1234, 0.9091], ["Ba", 0.2579, 0.5851, 0.6044], ["Ba", 0.0483, 0.5282, 0.8309], ["O", 0.0215, 0.006, 0.444], ["Ba", 0.9203, 0.7052, 0.6066], ["O", 0.4422, 0.7269, 0.9545], ["O", 0.7895, 0.9977, 0.6898], ["O", 0.2444, 0.7742, 0.6109], ["O", 0.1722, 0.1122, 0.1445], ["O", 0.3998, 0.2835, 0.0561], ["O", 0.6884, 0.033, 0.383], ["O", 0.986, 0.5694, 0.1775], ["O", 0.7889, 0.4532, 0.3785], ["O", 0.0103, 0.8626, 0.7099], ["O", 0.8592, 0.4504, 0.8552], ["Ba", 0.7895, 0.1901, 0.3416], ["Ba", 0.6555, 0.0996, 0.8109], ["O", 0.1252, 0.3321, 0.8104], ["Ba", 0.9648, 0.0464, 0.626], ["O", 0.5507, 0.7735, 0.6355], ["O", 0.0481, 0.3437, 0.3628], ["Ba", 0.8794, 0.9137, 0.3393], ["Ba", 0.5861, 0.8674, 0.3176], ["Ba", 0.2041, 0.2508, 0.0018], ["O", 0.5168, 0.9758, 0.1535], ["O", 0.6453, 0.9133, 0.913], ["Ba", 0.1817, 0.8118, 0.7905], ["Ba", 0.5846, 0.676, 0.1106], ["Ba", 0.5975, 0.7437, 0.8242], ["O", 0.2475, 0.8317, 0.2645], ["O", 0.2666, 0.5082, 0.7943], ["O", 0.6533, 0.5481, 0.8497], ["O", 0.7359, 0.7993, 0.1842], ["O", 0.7058, 0.2891, 0.189], ["O", 0.4607, 0.2808, 0.3208], ["Ba", 0.7099, 0.4016, 0.9981], ["Ba", 0.7269, 0.9637, 0.0794], ["O", 0.9173, 0.254, 0.6332], ["Ba", 0.3278, 0.581, 0.988], ["O", 0.5626, 0.4374, 0.576], ["Ba", 0.9024, 0.3969, 0.2199], ["Ba", 0.0924, 0.5485, 0.3651], ["Ba", 0.3959, 0.8953, 0.6091], ["Ba", 0.8097, 0.6526, 0.3108], ["Al", 0.1012, 0.5407, 0.1024], ["O", 0.3527, 0.3081, 0.8446], ["O", 0.2071, 0.5831, 0.1789], ["O", 0.4166, 0.9758, 0.4173], ["O", 0.5736, 0.3071, 0.8951], ["Ba", 0.509, 0.4496, 0.7644], ["O", 0.0645, 0.551, 0.591], ["O", 0.2936, 0.5209, 0.4136], ["Ba", 0.315, 0.3949, 0.2088], ["Ba", 0.4383, 0.9336, 0.9629], ["O", 0.7825, 0.5612, 0.6579]]}, "run_times": ["r²SCAN and HSE06 on the channel's crystal in our DFT code (8 atoms): 8 s on 16 vCPUs (Intel Xeon).", "melt and quench of the insulator on the channel with PET-MAD, 10 runs (264 atoms): 1,151 to 4,107 s each on 16 vCPUs (AMD EPYC).", "r²SCAN relaxation of the stack in our DFT code, 10 runs (360 atoms): 385 to 1,014 s each on 16 vCPUs (AMD EPYC, Intel Xeon).", "melt, quench and vibrations of the glass with PET-MAD, on its energy's gradient, 6 runs (90 atoms): 2,786 to 3,396 s each on 4 vCPUs (AMD EPYC).", "r²SCAN relaxation of the glass in our DFT code, 6 runs (90 atoms): 159 to 559 s each on 16 vCPUs (AMD EPYC).", "levels of the glass in our DFT code, once with HSE06 and twice with dielectric-dependent PBE0, 6 runs (90 atoms): 265 to 442 s each on 16 vCPUs (AMD EPYC)."]}